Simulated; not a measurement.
{"formula": "KBiSn2F8", "space_group": "P2/m", "property": "effective masses", "method": {"name": "r²SCAN+rVV10 without spin–orbit coupling or phonons, as the bare bands' conductivity masses, averaged over each edge's carriers at 300 K", "program": "The DFT code and BoltzTraP2 26.3.1", "known_error": "Without spin–orbit coupling, masses in compounds of Tl, Pb, Bi, Po or At can be far off, and in our tests on two lead chalcogenides were about four times the measured ones or more."}, "notes": ["A carrier's mass is the harmonic mean over directions.", "The distance to the next band is the least at one k-point, among the states within 0.1 eV of the edge.", "Spin–orbit coupling on its heavy atoms can change the masses markedly.", "Values are capped at 50 mₑ. A heavier mass is only rough, and the interpolation's noise can make it far too light.", "Coordinates of k are in the reciprocal axes of the conventional cell.", "The remaining notes are on the crystal's structure and ground state.", "Without spin–orbit coupling, the gap in r²SCAN+rVV10 of a compound of Pb, Bi or Po can be far wider than the real one, as it is in PbTe and Bi₂Te₃.", "With spin–orbit coupling a gap in r²SCAN+rVV10 is usually too narrow, so it needn't be nearer the real one than the gap without."], "caution": "The crystal's structure or ground state is in some doubt; see the notes after the results.", "structure": {"cell": {"a": 6.167, "b": 4.213, "c": 7.465, "beta": 91.28}, "sites": [["K", "1a", 0, 0, 0], ["Bi", "1c", 0, 0, 0.5], ["Sn", "2n", 0.4603, 0.5, 0.7471], ["F", "2m", 0.2495, 0, 0.2891], ["F", "2m", 0.2955, 0, 0.7323], ["F", "2n", 0.0985, 0.5, 0.6456], ["F", "2n", 0.2928, 0.5, 0.9891]], "relaxed_in": "r²SCAN+rVV10", "starting_structure": "a calculated one from the Alexandria database"}, "values": {"electron_mass_mₑ": 1.2, "electron_masses_by_direction_mₑ": {"along a": 0.75, "along b": 0.82, "along c": 22}, "electron_density_of_states_mass_mₑ": 2.1, "effective_density_of_conduction_states_at_300_K_per_cm3": 7.8e+19, "conduction_bottom_at": "zone-boundary point k = (0.5, 0.5, 0)", "distance_to_the_next_conduction_band_eV": 0.17, "hole_mass_mₑ": 1.6, "hole_masses_by_direction_mₑ": {"along c": 0.81, "along b": 1.5, "along a": "over 50"}, "hole_density_of_states_mass_mₑ": 3.7, "effective_density_of_valence_states_at_300_K_per_cm3": 1.8e+20, "valence_top_at": "zone-boundary point k = (0, 0.5, 0)", "distance_to_the_next_valence_band_eV": 1.06}, "ground_state": {"method": "r²SCAN+rVV10", "program": "dft", "energy_above_hull_meV_per_atom": 71, "magnetic_order": "none"}, "notes_on_the_results": {"notes": ["The valence band comes within 0.02 eV of its top at the zone-boundary point k = (0.5, 0.5, 0) too.", "Holes, whose edge lies at the zone-boundary point k = (0, 0.5, 0): 0.81 mₑ along c, 1.49 along b and 790 along a, with a harmonic mean of 1.57. Their band comes within 0.02 eV of that edge at the zone-boundary point k = (0.5, 0.5, 0), where the gap counts as direct. Their density-of-states mass, with all bands and valleys, is 3.69 mₑ. At the edge's own wavevector, the next band lies 1.20 eV lower. Among the states within 0.1 eV of the edge, that vertical distance falls to about 1.06 eV.", "The remaining notes are on the crystal's structure and ground state.", "The crystal's relaxation moved far from the starting structure."]}, "run_times": {"this_property": ["r²SCAN+rVV10 single point with band energies, 5 runs (12 atoms, 48 k-points): from 11 s (bands at 256 k-points) to 27 s (bands at 320 k-points) on 16 vCPUs (Intel Xeon), summing to 75 s.", "r²SCAN+rVV10 single point with band energies (12 atoms, 48 k-points, bands at 1 k-point): 8 s on 4 vCPUs (Intel Xeon).", "BoltzTraP2, band interpolation and Boltzmann transport (12 atoms, 4 bands, 593 irreducible k-points): 5 s on 4 vCPUs (Intel Xeon).", "Together these used 21 vCPU-minutes."]}}